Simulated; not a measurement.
{"formula": "Sc3HfRh4", "space_group": "R-3m", "property": "relaxed structure and formation energy", "method": {"name": "r²SCAN", "program": "dft", "known_error": "On alloys and other crystals with few anions or none in our tests, it missed measured formation enthalpies by 0.05 eV per atom and volumes by 1.5% on average. Its competing phases and elements may have used any of our builds. Put on one zero, their energies agreed within 0.13 meV per atom in nine of ten, but about one magnetic run in fifty ended in another state."}, "notes": ["A learned potential took the relaxation's first steps, and DFT finished it. No distortion of lower symmetry was looked for, except any that an order of spins or orbitals brings, so the crystal may be unstable against one.", "The values with spin–orbit coupling rest on a further run, with no atom moved. All the others leave it out.", "The hull is built from a list of measured and predicted phases of these elements, in the same method. Most of those were relaxed by a learned potential and then loosely by DFT, which in a few left the potential's cell as it was.", "In our tests the cohesive energies of 22 transition metals missed by 0.4 eV per atom on average, and a compound carries its elements' errors in proportion.", "The states at the Fermi level are averaged over about 0.1 eV.", "A label such as Sc1 counts that element's sites, in the structure's order.", "The formation energy is relative to hcp Sc (ferromagnetic in r²SCAN, unlike the real metal; the moments lower that metal by about 40 meV per Sc atom), hcp Hf and fcc Rh.", "Our list of phases has no other structure of this formula, so none was compared."], "structure": {"cell": {"a": 4.561, "c": 22.34}, "sites": [["Sc", "3a", 0, 0, 0], ["Sc", "6c", 0, 0, 0.2515], ["Hf", "3b", 0, 0, 0.5], ["Rh", "6c", 0, 0, 0.1267], ["Rh", "6c", 0, 0, 0.3766]], "relaxed_in": "r²SCAN", "before_relaxation": {"source": "a calculated one from the Alexandria database", "space_group": "R-3m", "cell": {"a": 4.587, "c": 22.44}, "sites": [["Sc", "3a", 0, 0, 0], ["Sc", "6c", 0, 0, 0.2515], ["Hf", "3b", 0, 0, 0.5], ["Rh", "6c", 0, 0, 0.1267], ["Rh", "6c", 0, 0, 0.3766]]}}, "values": {"formation_energy_eV_per_atom": -1.039, "energy_above_hull_meV_per_atom": 3, "cohesive_energy_eV_per_atom": 6.07, "band_gap_eV": 0.0, "states_at_fermi_level_per_eV_per_atom": 0.59, "unenhanced_sommerfeld_coefficient_mJ_per_K2_per_mol_of_atoms": 1.4, "density_g_per_cm3": 8.97, "volume_Å3_per_atom": 16.77, "magnetic_order": "none", "formation_energy_with_spin_orbit_eV_per_atom": -1.039, "band_gap_with_spin_orbit_eV": 0.0, "states_at_fermi_level_with_spin_orbit_per_eV_per_atom": 0.59, "dimensions_of_bonding": 3, "is_polar": false, "nearest_neighbours_Å": {"Hf–Rh": 2.76, "Sc–Rh": 2.77}, "neighbours": {"Sc1": "8 Rh (6 at 2.81 and 2 at 2.83 Å) and 6 Sc at 3.21 Å", "Sc2": "8 Rh (3 at 2.77, 2 at 2.79 and 3 at 2.82 Å), 3 Sc at 3.21 Å and 3 Hf at 3.24 Å", "Hf": "8 Rh (2 at 2.76 and 6 at 2.78 Å) and 6 Sc at 3.24 Å", "Rh1": "3 Hf at 2.78 Å, 5 Sc (1 at 2.79, 3 at 2.82 and 1 at 2.83 Å) and 6 Rh (3 at 3.18 and 3 at 3.23 Å)", "Rh2": "1 Hf at 2.76 Å, 7 Sc (3 at 2.77, 1 at 2.79 and 3 at 2.81 Å) and 6 Rh (3 at 3.23 and 3 at 3.27 Å)"}, "lowest_mixture_of_other_formulas": [{"formula": "Sc5HfRh6", "space_group": "Cmmm", "share_of_atoms": 0.9, "formation_energy_eV_per_atom": -1.053, "structure_is_from": "Alexandria"}, {"formula": "HfRh", "space_group": "Cmcm", "share_of_atoms": 0.1, "formation_energy_eV_per_atom": -0.946, "structure_is_by_analogy": true}], "energy_above_that_mixture_meV_per_atom": 3}, "notes_on_the_results": {"notes": ["The relaxed crystal is itself among the listed phases, one from Alexandria.", "No lower state came from starting with parallel spins. The first, coarse run had moments, which died in the relaxation."]}, "run_times": {"relaxation_and_ground_state": ["The learned potential PET-MAD, first guess at the structure, which DFT may not use (8 atoms): 13 s on 4 vCPUs (Intel Xeon).", "r²SCAN single point, 5 runs (8 atoms): from 9 s (256 k-points, light settings) to 20 s (864 k-points) on 4 vCPUs (AMD EPYC), summing to 70 s.", "r²SCAN relaxation, 2 runs (8 atoms, 256 k-points, spin-polarised, 5 steps): 11 to 15 s each on 16 vCPUs (AMD EPYC).", "r²SCAN single point with band energies (8 atoms, 392 k-points, bands at 180 k-points): 9 s on 16 vCPUs (AMD EPYC).", "r²SCAN single point with density of states (8 atoms, 196 k-points, 1,568-point k-mesh for the density of states): 21 s on 4 vCPUs (AMD EPYC).", "r²SCAN+SOC single point with density of states (8 atoms, 196 k-points, 1,568-point k-mesh for the density of states): 26 s on 16 vCPUs (AMD EPYC).", "Together these used 23 vCPU-minutes."]}}